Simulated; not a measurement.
{"formula": "BaAgP", "space_group": "P2_13", "property": "Bader charges", "method": {"name": "r²SCAN+rVV10, with Bader's analysis of the density", "program": "our DFT code", "known_error": "In our tests on over 100 crystals, our DFT code's and VASP's mean charges of an element differed by 0.01 e in the median, and by about 0.3 e at most, in perchlorates, where our DFT code's match a calculation with all the electrons."}, "notes": ["A Bader charge is not an oxidation state: in a salt it's usually smaller, and in an alloy it also counts how the atoms share the space.", "Our own script averages the atoms' charges, and gives any maximum of the density on a bond between two like atoms of a non-metal or metalloid to those atoms."], "caution": "The crystal's structure or ground state is in some doubt; see the notes after the results.", "structure": {"cell": {"a": 6.825}, "sites": [["Ba", "4a", 0.0864, 0.0864, 0.0864], ["Ag", "4a", 0.3992, 0.3992, 0.3992], ["P", "4a", 0.8116, 0.8116, 0.8116]], "relaxed_in": "r²SCAN+rVV10", "starting_structure": "a calculated one from the Alexandria database"}, "values": {"mean_charges_e": {"Ba": 1.29, "Ag": -0.16, "P": -1.14}, "mean_basin_volumes_Å3": {"Ba": 28.2, "Ag": 24.6, "P": 26.7}}, "ground_state": {"method": "r²SCAN+rVV10", "program": "our DFT code", "energy_above_hull_meV_per_atom": 58, "magnetic_order": "none"}, "notes_on_the_results": {"notes": ["The remaining notes are on the crystal's structure and ground state.", "The crystal lies 58 meV per atom above another structure of this formula, a measured one (COD 7209317) in space group P6_3/mmc.", "At its size, the gap in r²SCAN+rVV10 is typically 20 to 40% too narrow, by our tests, and can be under half the real one."]}, "run_times": {"this_property": ["Our DFT code, r²SCAN+rVV10 single point with Bader charges (12 atoms, 128 k-points): 38 s on 4 vCPUs (Intel Xeon)."]}}